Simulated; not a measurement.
{"formula": "GdY3Ag4", "space_group": "P4/mmm", "property": "relaxed structure and formation energy", "method": {"name": "r²SCAN", "program": "dft", "known_error": "On alloys and other crystals with few anions or none in our tests, it missed measured formation enthalpies by 0.05 eV per atom and volumes by 1.5% on average. Its competing phases and elements may have used any of our builds. Put on one zero, their energies agreed within 0.13 meV per atom in nine of ten, but about one magnetic run in fifty ended in another state."}, "notes": ["A learned potential took the relaxation's first steps, and DFT finished it. No distortion of lower symmetry was looked for, except any that an order of spins or orbitals brings, so the crystal may be unstable against one.", "The hull is built from a list of measured and predicted phases of these elements, in the same method. Most of those were relaxed by a learned potential and then loosely by DFT, which in a few left the potential's cell as it was.", "In our tests the cohesive energies of 22 transition metals missed by 0.4 eV per atom on average, and a compound carries its elements' errors in proportion.", "The states at the Fermi level are averaged over about 0.1 eV.", "A label such as Y1 counts that element's sites, in the structure's order.", "Our list of phases has no other structure of this formula, so none was compared.", "r²SCAN can choose the wrong magnetic order in a metal."], "structure": {"cell": {"a": 3.638, "c": 14.496}, "sites": [["Gd", "1a", 0, 0, 0], ["Y", "1b", 0, 0, 0.5], ["Y", "2g", 0, 0, 0.2508], ["Ag", "2h", 0.5, 0.5, 0.1275], ["Ag", "2h", 0.5, 0.5, 0.3754]], "relaxed_in": "r²SCAN", "before_relaxation": {"source": "a guess, made by putting other elements into another crystal's structure, and relaxing or resizing it with learned potentials", "space_group": "P4/mmm", "cell": {"a": 3.633, "c": 14.55}, "sites": [["Gd", "1a", 0, 0, 0], ["Y", "1b", 0, 0, 0.5], ["Y", "2g", 0, 0, 0.2522], ["Ag", "2h", 0.5, 0.5, 0.1314], ["Ag", "2h", 0.5, 0.5, 0.3759]]}}, "values": {"formation_energy_eV_per_atom": -0.307, "energy_above_hull_meV_per_atom": 1, "cohesive_energy_eV_per_atom": 3.79, "band_gap_eV": 0.0, "states_at_fermi_level_per_eV_per_atom": 0.56, "unenhanced_sommerfeld_coefficient_mJ_per_K2_per_mol_of_atoms": 1.32, "density_g_per_cm3": 7.4, "volume_Å3_per_atom": 23.98, "magnetic_order": "antiferromagnetic", "kind_of_order_is_decided_in_this_method": true, "net_moment_μB_per_formula_unit": 0.0, "dimensions_of_bonding": 3, "is_polar": false, "nearest_neighbours_Å": {"Y–Ag": 3.13, "Gd–Ag": 3.17}, "neighbours": {"Gd": "8 Ag at 3.17 Å, 2 Y at 3.64 Å and 4 Gd at 3.64 Å", "Y1": "8 Ag at 3.14 Å and 6 Y (2 at 3.61 and 4 at 3.64 Å)", "Y2": "8 Ag (4 at 3.13 and 4 at 3.14 Å), 5 Y (1 at 3.61 and 4 at 3.64 Å) and 1 Gd at 3.64 Å", "Ag1": "4 Y at 3.13 Å, 4 Gd at 3.17 Å and 6 Ag (1 at 3.59, 4 at 3.64 and 1 at 3.70 Å)", "Ag2": "8 Y at 3.14 Å and 6 Ag (1 at 3.59, 1 at 3.61 and 4 at 3.64 Å)"}, "lowest_mixture_of_other_formulas": [{"formula": "YAg", "space_group": "Pm-3m", "share_of_atoms": 0.75, "formation_energy_eV_per_atom": -0.323, "structure_is_from": "the Materials Project"}, {"formula": "GdAg", "space_group": "Pm-3m", "share_of_atoms": 0.25, "formation_energy_eV_per_atom": -0.264, "structure_is_from": "the Materials Project"}], "energy_above_that_mixture_meV_per_atom": 1}, "notes_on_the_results": {"notes": ["The formation energy is relative to ferromagnetic hcp Gd, hcp Y (ferromagnetic in r²SCAN, unlike the real metal; the moments lower that metal by about 40 meV per Y atom) and fcc Ag.", "The relaxed crystal is itself among the listed phases, one built by analogy with a form of Y₃ScAg₄."]}, "run_times": {"relaxation_and_ground_state": ["The learned potential PET-OMat, first guess at the structure, which DFT may not use (8 atoms): 9 s on 4 vCPUs (AMD EPYC).", "r²SCAN single point, 9 runs (spin-polarised): from 6 s (8 atoms, 196 k-points, light settings) to 16 s (8 atoms, 484 k-points) on 4 vCPUs (AMD EPYC), summing to 99 s.", "r²SCAN single point, 7 runs (spin-polarised): from 14 s (16 atoms, 128 k-points, light settings) to 84 s (32 atoms, 256 k-points) on 16 vCPUs, summing to 4.3 min.", "r²SCAN relaxation, 8 runs (spin-polarised): from 9 s (8 atoms, 200 k-points, 4 steps) to 7.4 min (32 atoms, 256 k-points, 4 steps) on 16 vCPUs, summing to 11 min.", "r²SCAN single point with band energies (16 atoms, 512 k-points, bands at 91 k-points, spin-polarised): 38 s on 16 vCPUs (AMD EPYC).", "Together these used 4.3 vCPU-hours."]}}